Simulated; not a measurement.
{"material": "amorphous SiO₂/largely crystalline HfO₂ with an oxide layer of 75% Tb and 25% Ca", "family": "dipole layers between amorphous silica and largely crystalline hafnia", "design": {"dopant": "Tb", "codopant": "Ca", "share": 25}, "added_cations_1e14_per_cm2": {"Ca": 1.81, "Tb": 5.44}, "method": "Learned potentials made this structure. NEP89 quenched the two films, and PET-MAD relaxed them, and then, with every mass set to 25 u, melted the middle of the stack at 5000 K, held it at 3200 K for 4.5 ps, cooled it to 1400 K in 9 ps and then to 100 K, and relaxed it. r²SCAN in our DFT code at 500 eV (PAW, Γ point, dipole correction) then relaxed it for up to 12 steps, towards 0.12 eV/Å. Atoms tagged 0 stayed where the potentials put them, and those tagged 2 moved as one body. The undoped stacks' and crystalline oxides' values were calculated beforehand in our DFT code, with the same PAW files. A threshold shift is the vacuum step of a blank, which is the same stack with a layer of HfO₂, less this stack's. The learned potential is poor for open 4f shells, so it melted Y in place of Tb, and only the DFT relaxation tells the two apart. There Tb is trivalent, with its 4f electrons held in the core, so their levels are left out of the gap.", "check_against_measurements": "This method missed its check: for six elements, differences between mean shifts were 0.32 V off, where 0.25 was allowed and predicting no change gives 0.44. That supports a large change's direction, and not its size. The other quantities are unchecked. No measured shift was compared for Ca. No measured shift was compared for Tb.", "limits": "There is no silicon channel, gate metal or fixed charge, and the layer was put at the interface by hand. The potentials have no explicit long-range electrostatics. PET-MAD's energies favour large dipoles more than r²SCAN's do, so it probably exaggerates differences between layers. The slab's free faces can set its gap. The melt's height is fixed by an assumed volume for each oxide, which the added thickness mostly repeats.", "note": "This is one small glass. Its step scatters from glass to glass by 0.6 to 1.2 V, depending on the layer, so only the mean of many is a prediction. A state's shares are as our DFT code divides it among the atoms, and another division would give other shares.", "caution": "Some of these results are doubtful; see the notes after them.", "zero_of_the_shifts": "The blank only adds HfO₂ to HfO₂, which should shift nothing, yet its vacuum step lies 0.26 ± 0.05 V from that of the stack with no layer, for an unknown cause. So the zero of these shifts is unsure by about that much, and those from the blank were mostly more negative than the measured ones.", "threshold_shift_of_all_cells_V": {"mean": -0.544, "standard_error": 0.074, "cells": 127, "mean_from_the_stack_with_no_layer": -0.282}, "r2SCAN": {"vacuum_step_hafnia_less_silica_eV": -0.844, "slab_gap_eV": 4.124, "highest_filled_state_shares": {"Si": 0.03, "O": 0.95, "Hf": 0.02, "Tb": 0.01, "Ca": 0.0}, "lowest_empty_state_shares": {"Si": 0.0, "O": 0.39, "Hf": 0.61, "Tb": 0.0, "Ca": 0.0}, "threshold_shift_V": -0.007, "largest_force_left_eV_per_angstrom": 0.12, "dopants": {"Ca": {"effective_coordination_number": 5.27, "oxygen_bond_angstrom": 2.384, "share_of_its_oxygens_on_Si": 0.64, "share_of_its_oxygens_on_Hf": 0.55}, "Tb": {"effective_coordination_number": 5.07, "oxygen_bond_angstrom": 2.266, "share_of_its_oxygens_on_Si": 0.48, "share_of_its_oxygens_on_Hf": 0.56}}, "Si_O_Si_bridges": 41, "oxygens_on_one_Si": 13, "O_O_bonds": 0}, "structure_from_the_learned_potentials": {"cell_angstrom": [10.5, 10.5, 29.0], "elements": "Si O Si O O O O O O Si O O O O Si Si O Si O Si O O O O Si O Si Si O O Si O O Si Si Si O O O Si O Si O O O Si Si Si Si O O O O O O O O O O O Si Si O O Si O O Si O O O O O O O Hf Hf O O Hf O O O Hf O O Hf O Hf O O Hf O Hf O O Hf Hf O O Hf O O Hf O O O O Hf Hf Hf O O O O O Hf O Hf O O O O O O O O Hf Hf O O O Hf Hf Hf O O O O O O Hf Hf O Tb Tb O O O Ca O O O Tb O Ca Tb Tb O O O Tb O", "tags": "0001010000110101000111100111100111110110010100100001100100011101111000111121211111212121212121111122121121212222111221222221121112212212122212221111111111111111111", "positions_angstrom": [[9.522, 5.212, 6.454], [1.116, 10.161, 7.664], [8.882, 2.516, 6.447], [2.03, 0.113, 12.309], [2.77, 6.05, 5.622], [5.405, 4.09, 12.728], [8.828, 3.955, 5.67], [6.67, 3.954, 9.02], [2.35, 8.626, 5.739], [1.227, 9.735, 6.075], [1.951, 6.777, 13.328], [10.23, 5.63, 12.506], [7.623, 1.512, 6.18], [4.55, 8.178, 10.194], [9.323, 7.994, 6.394], [3.211, 4.448, 9.211], [2.025, 3.406, 5.359], [4.542, 7.228, 8.905], [2.175, 1.933, 7.41], [3.179, 0.659, 11.333], [8.434, 1.064, 10.686], [0.511, 1.827, 9.311], [0.272, 2.677, 11.786], [5.944, 7.46, 8.086], [6.15, 8.318, 6.706], [4.542, 10.328, 11.533], [9.157, 5.486, 11.331], [10.068, 7.857, 9.529], [2.745, 0.604, 9.75], [8.635, 5.38, 7.822], [1.447, 2.0, 5.952], [6.79, 9.524, 10.287], [6.007, 2.28, 10.924], [6.827, 4.736, 13.3], [9.55, 6.465, 16.11], [0.489, 3.109, 10.293], [1.71, 0.561, 5.232], [4.164, 3.161, 9.449], [5.895, 8.465, 12.576], [3.375, 7.465, 6.19], [9.518, 6.581, 5.611], [5.18, 2.538, 12.318], [7.717, 8.217, 6.286], [4.106, 5.765, 9.564], [3.365, 7.484, 7.815], [2.111, 4.739, 6.335], [0.967, 5.589, 13.722], [8.258, 4.146, 8.797], [6.875, 0.624, 7.346], [3.033, 4.495, 7.631], [9.944, 7.774, 7.9], [7.782, 3.509, 13.766], [0.287, 5.927, 15.202], [5.924, 9.937, 6.798], [8.842, 2.826, 8.045], [9.407, 9.239, 10.053], [4.935, 7.755, 5.735], [0.576, 4.932, 6.834], [10.242, 9.147, 5.705], [1.008, 7.774, 10.183], [8.181, 10.262, 9.828], [5.7, 2.697, 9.404], [5.98, 1.523, 8.338], [9.12, 6.697, 10.276], [5.513, 9.064, 11.15], [9.376, 4.155, 10.169], [10.126, 9.076, 17.951], [1.67, 0.915, 8.562], [10.326, 1.927, 6.075], [8.086, 10.448, 8.191], [1.742, 4.129, 9.942], [1.537, 4.117, 13.812], [4.902, 0.956, 20.234], [10.055, 8.833, 13.322], [1.455, 4.603, 23.764], [1.43, 10.1, 17.847], [8.461, 6.048, 22.234], [5.555, 3.982, 16.079], [10.382, 1.115, 18.151], [8.638, 10.441, 18.298], [1.427, 6.288, 19.886], [1.503, 8.761, 19.555], [6.704, 2.212, 21.758], [0.008, 2.372, 19.652], [1.449, 2.159, 23.701], [8.49, 6.19, 20.062], [3.204, 3.455, 23.34], [5.102, 8.706, 19.116], [6.705, 3.462, 23.344], [10.035, 3.979, 18.59], [4.958, 9.853, 23.76], [3.258, 7.475, 19.338], [10.202, 7.455, 21.743], [3.21, 1.989, 19.678], [5.425, 8.621, 16.03], [8.423, 0.368, 16.383], [9.668, 9.916, 15.046], [6.51, 1.997, 19.533], [6.708, 10.182, 21.947], [8.461, 9.86, 23.758], [8.371, 5.072, 18.351], [3.208, 4.926, 21.948], [8.927, 7.835, 15.568], [6.608, 7.518, 19.665], [10.205, 10.181, 21.937], [4.931, 6.387, 20.187], [3.203, 2.205, 21.752], [4.759, 2.959, 18.684], [4.959, 0.796, 22.238], [10.208, 8.709, 23.326], [1.456, 0.793, 22.226], [10.197, 2.209, 21.746], [7.412, 3.351, 18.338], [4.844, 0.864, 15.916], [8.262, 8.77, 19.531], [8.457, 2.167, 23.71], [4.959, 6.044, 22.237], [3.438, 6.194, 17.796], [3.21, 8.707, 23.33], [6.719, 7.46, 21.752], [3.212, 7.453, 21.748], [3.21, 10.178, 21.94], [4.952, 4.605, 23.768], [2.527, 3.45, 16.557], [1.485, 0.935, 20.136], [1.458, 7.412, 23.696], [6.546, 0.468, 18.26], [4.257, 2.668, 16.74], [10.288, 7.704, 19.502], [8.468, 7.416, 23.709], [6.708, 4.932, 21.955], [8.486, 1.274, 19.992], [8.456, 0.8, 22.232], [1.458, 6.039, 22.23], [4.77, 9.885, 17.444], [4.951, 2.162, 23.714], [1.82, 3.409, 19.492], [4.964, 7.413, 23.707], [8.458, 4.61, 23.765], [10.207, 4.926, 21.944], [6.763, 6.409, 17.985], [6.714, 8.71, 23.336], [10.204, 3.456, 23.336], [1.459, 9.853, 23.751], [1.586, 4.922, 17.918], [5.397, 6.211, 16.306], [10.103, 6.486, 17.714], [3.576, 2.133, 12.046], [0.991, 10.148, 15.888], [7.682, 2.926, 15.98], [7.672, 5.396, 11.967], [6.562, 5.986, 14.274], [8.528, 5.179, 16.302], [1.325, 2.06, 13.567], [3.051, 8.847, 17.614], [7.974, 7.763, 13.371], [8.24, 1.491, 12.771], [1.264, 8.455, 12.224], [3.169, 0.907, 17.945], [7.776, 10.085, 13.874], [9.939, 1.266, 14.127], [5.704, 10.032, 14.269], [5.908, 1.539, 13.329]]}, "structure_after_r2SCAN": {"cell_angstrom": [10.5, 10.5, 29.0], "elements": "Si O Si O O O O O O Si O O O O Si Si O Si O Si O O O O Si O Si Si O O Si O O Si Si Si O O O Si O Si O O O Si Si Si Si O O O O O O O O O O O Si Si O O Si O O Si O O O O O O O Hf Hf O O Hf O O O Hf O O Hf O Hf O O Hf O Hf O O Hf Hf O O Hf O O Hf O O O O Hf Hf Hf O O O O O Hf O Hf O O O O O O O O Hf Hf O O O Hf Hf Hf O O O O O O Hf Hf O Tb Tb O O O Ca O O O Tb O Ca Tb Tb O O O Tb O", "tags": "0001010000110101000111100111100111110110010100100001100100011101111000111121211111212121212121111122121121212222111221222221121112212212122212221111111111111111111", "positions_angstrom": [[9.522, 5.212, 6.454], [1.116, 10.161, 7.664], [8.882, 2.516, 6.447], [2.158, 0.192, 12.376], [2.77, 6.05, 5.622], [5.399, 4.203, 12.421], [8.828, 3.955, 5.67], [6.67, 3.954, 9.02], [2.35, 8.626, 5.739], [1.227, 9.735, 6.075], [1.995, 6.724, 13.296], [10.249, 5.585, 12.381], [7.623, 1.512, 6.18], [4.581, 8.21, 10.173], [9.323, 7.994, 6.394], [3.224, 4.432, 9.218], [2.025, 3.406, 5.359], [4.542, 7.228, 8.905], [2.175, 1.933, 7.41], [3.242, 0.754, 11.339], [8.48, 1.185, 10.44], [0.51, 1.829, 9.286], [0.188, 2.568, 11.796], [5.944, 7.46, 8.086], [6.15, 8.318, 6.706], [4.636, 10.455, 11.353], [9.206, 5.532, 11.193], [10.208, 7.956, 9.494], [2.722, 0.643, 9.772], [8.635, 5.38, 7.822], [1.447, 2.0, 5.952], [6.93, 9.451, 10.335], [6.101, 2.235, 10.907], [6.786, 4.932, 12.934], [9.34, 6.28, 15.592], [0.532, 3.044, 10.341], [1.71, 0.561, 5.232], [4.196, 3.16, 9.448], [5.84, 8.556, 12.558], [3.375, 7.465, 6.19], [9.518, 6.581, 5.611], [5.272, 2.594, 12.279], [7.717, 8.217, 6.286], [4.094, 5.773, 9.568], [3.365, 7.484, 7.815], [2.111, 4.739, 6.335], [1.022, 5.48, 13.513], [8.258, 4.146, 8.797], [6.875, 0.624, 7.346], [3.033, 4.495, 7.631], [9.944, 7.774, 7.9], [7.812, 3.748, 13.332], [0.246, 5.642, 15.0], [5.924, 9.937, 6.798], [8.842, 2.826, 8.045], [9.532, 9.327, 10.019], [4.935, 7.755, 5.735], [0.576, 4.932, 6.834], [10.242, 9.147, 5.705], [1.174, 7.873, 10.081], [8.252, 10.279, 9.796], [5.728, 2.687, 9.412], [5.98, 1.523, 8.338], [9.287, 6.801, 10.234], [5.54, 9.134, 11.109], [9.372, 4.179, 10.138], [9.841, 8.93, 17.338], [1.67, 0.915, 8.562], [10.326, 1.927, 6.075], [8.086, 10.448, 8.191], [1.766, 4.085, 9.976], [1.668, 4.056, 13.435], [4.539, 0.788, 19.627], [10.24, 8.852, 13.011], [1.091, 4.394, 23.166], [1.12, 9.989, 17.462], [8.096, 5.839, 21.636], [5.126, 3.984, 15.5], [9.913, 0.965, 17.513], [8.262, 10.204, 17.738], [1.072, 6.084, 19.305], [1.116, 8.577, 19.096], [6.339, 2.004, 21.16], [-0.399, 2.186, 19.043], [1.084, 1.951, 23.104], [8.083, 5.985, 19.49], [2.84, 3.247, 22.743], [4.75, 8.551, 18.674], [6.341, 3.254, 22.747], [9.623, 3.827, 18.084], [4.594, 9.645, 23.163], [2.88, 7.263, 18.802], [9.838, 7.246, 21.145], [2.849, 1.882, 19.112], [5.139, 8.596, 15.702], [7.872, -0.198, 15.776], [9.616, 9.843, 14.642], [6.171, 1.844, 18.987], [6.344, 9.973, 21.35], [8.097, 9.651, 23.161], [7.975, 4.913, 17.757], [2.844, 4.718, 21.351], [8.867, 7.636, 14.912], [6.237, 7.316, 19.085], [9.841, 9.973, 21.339], [4.582, 6.161, 19.581], [2.839, 1.996, 21.155], [4.403, 2.873, 18.184], [4.594, 0.588, 21.641], [9.844, 8.5, 22.729], [1.092, 0.585, 21.628], [9.833, 2.0, 21.149], [7.016, 3.183, 17.724], [4.698, 0.874, 15.603], [7.944, 8.567, 18.952], [8.092, 1.958, 23.112], [4.594, 5.836, 21.639], [3.017, 6.019, 17.223], [2.846, 8.499, 22.733], [6.354, 7.252, 21.154], [2.848, 7.245, 21.15], [2.846, 9.969, 21.342], [4.588, 4.397, 23.171], [2.097, 3.054, 15.889], [1.115, 0.739, 19.481], [1.094, 7.203, 23.098], [6.242, 0.28, 17.783], [3.957, 2.617, 16.239], [9.932, 7.532, 18.948], [8.104, 7.208, 23.111], [6.343, 4.724, 21.357], [8.133, 1.095, 19.428], [8.092, 0.592, 21.634], [1.093, 5.831, 21.632], [4.406, 9.809, 17.08], [4.587, 1.954, 23.116], [1.426, 3.222, 18.84], [4.599, 7.204, 23.109], [8.093, 4.402, 23.168], [9.843, 4.718, 21.347], [6.408, 6.274, 17.371], [6.349, 8.501, 22.739], [9.84, 3.248, 22.739], [1.095, 9.645, 23.154], [1.162, 4.77, 17.281], [5.005, 6.254, 15.686], [9.735, 6.342, 17.226], [3.691, 2.193, 12.022], [0.936, 10.208, 15.449], [7.176, 2.93, 15.337], [7.649, 5.634, 11.656], [6.424, 6.126, 13.919], [8.289, 5.024, 15.748], [1.325, 1.981, 13.876], [2.703, 8.704, 17.212], [8.074, 7.907, 12.692], [8.441, 1.723, 12.479], [1.57, 8.481, 12.142], [2.836, 0.78, 17.42], [8.01, 10.15, 13.203], [9.791, 1.379, 14.17], [6.09, 10.081, 14.273], [6.056, 1.737, 13.4]]}, "notes_on_the_results": {"known_limit": "Where our DFT code holds a lanthanide's 4f shell in the core, it uses pslibrary's PAW files with an added f projector. That projector was set by agreement with VASP, so a repeat in VASP isn't wholly independent. "}, "run_times": ["melt and quench of 2 cells with the learned potential PET-MAD, 64 runs (163 atoms): 2,043 to 5,479 s each on 4 vCPUs (AMD EPYC, Intel Xeon).", "r²SCAN relaxation in our DFT code, 127 runs (163 atoms): 131 to 1,026 s each on 16 vCPUs (AMD EPYC, Intel Xeon).", "HSE06 single point in our DFT code, 4 runs (163 atoms): 568 to 912 s each on 16 vCPUs (AMD EPYC, Intel Xeon)."]}